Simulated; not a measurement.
{"formula": "Ba2MgWO6", "space_group": "Fm-3m", "property": "relaxed structure and ground state", "method": {"name": "r²SCAN", "program": "VASP 6.6.1", "in_general": "The crystal is relaxed with density functional theory in VASP, a plane-wave PAW code, using r²SCAN, a meta-GGA functional, with spin. DFT starts from a learned potential's guess (PET-MAD or PET-OMat) where that lies near the starting structure, and from the starting structure too where the guess goes far. A few collinear magnetic orders are tried wherever a moment survives, and the relaxation keeps the starting symmetry unless such an order lowers it. All this is at 0 K, for perfectly ordered crystals, without zero-point energy, spin–orbit coupling, a Hubbard U or long-range dispersion forces. VASP gives the energies, forces and stresses, and our own optimiser moves the atoms and the cell, with the stress corrected for the finite cutoff."}, "structure": {"cell": {"a": 8.109}, "sites": [["Ba", "8c", 0.25, 0.25, 0.25], ["Mg", "4a", 0, 0, 0], ["W", "4b", 0.5, 0.5, 0.5], ["O", "24e", 0.2618, 0, 0]], "relaxed_in": "r²SCAN", "starting_structure": "a measured one from the Crystallography Open Database", "before_relaxation": {"space_group": "Fm-3m", "cell": {"a": 8.108}, "sites": [["Ba", "8c", 0.25, 0.25, 0.25], ["Mg", "4a", 0, 0, 0], ["W", "4b", 0.5, 0.5, 0.5], ["O", "24e", 0.262, 0, 0]]}}, "values": {"volume_Å3_per_atom": 13.33, "density_g_per_cm3": 7.21, "formation_energy_eV_per_atom": -3.019, "cohesive_energy_eV_per_atom": 6.08, "band_gap_eV": 3.32, "least_direct_gap_eV": 3.37, "magnetic_order": "none"}, "measured": ["Measured at an unlisted temperature: a = 8.108 Å (Day et al., Journal of Solid State Chemistry, 2011; COD 1563080). The relaxed volume is the same. In the measured cell, the relaxed fractional coordinates put every atom within 0.01 Å of its measured place."], "notes_on_the_results": {"notes": ["Relaxed Ba₂MgWO₆: space group Fm-3m, 10 atoms in the primitive cell, 13.33 Å³ per atom, 7.21 g/cm³", "Neighbours: Ba has 12 O at 2.87 Å [BaO₁₂ cuboctahedron]. Mg has 6 O at 2.12 Å [MgO₆ octahedron]. W has 6 O at 1.93 Å [WO₆ octahedron]. O has 1 W at 1.93 Å, 1 Mg at 2.12 Å and 4 Ba at 2.87 Å. The shortest Ba–Mg distance is 3.51 Å and Ba–W 3.51 Å.", "Formation energy: −3.019 eV per atom, from bcc Ba (space group Im-3m), hcp Mg (space group P6_3/mmc), bcc W (space group Im-3m) and O₂ molecules.", "Magnetism: no moments survive from a start with parallel spins.", "Band gap (r²SCAN): 3.32 eV, indirect, from Γ to X. The least direct gap is 3.37 eV, at X."]}, "run_times": {"this_calculation": ["VASP, r²SCAN single point, 2 runs (10 atoms): 62 s (6×6×6 k-mesh) and 83 s (4×4×4 k-mesh, spin-polarised, light settings) on 4 vCPUs (AMD EPYC).", "The learned potential PET-OMat, finite-difference Hessian to precondition DFT's relaxation (10 atoms): 8 s on 4 vCPUs (AMD EPYC).", "VASP, r²SCAN relaxation (10 atoms, 4×4×4 k-mesh, 2 steps): 1.9 min on 4 vCPUs (AMD EPYC).", "VASP, r²SCAN single point with band energies (10 atoms, 4×4×4 k-mesh, bands at 50 k-points): 2.3 min on 4 vCPUs (AMD EPYC).", "Together these used 27 vCPU-minutes."]}}